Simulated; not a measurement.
{"formula": "La4Pd3Te8", "space_group": "P-4m2", "property": "Bader charges", "method": {"name": "r²SCAN+rVV10, with Bader's analysis of the density", "program": "our DFT code", "known_error": "In our tests on over 100 crystals, our DFT code's and VASP's mean charges of an element differed by 0.01 e in the median, and by about 0.3 e at most, in perchlorates, where our DFT code's match a calculation with all the electrons."}, "notes": ["Sites are numbered by element in the order of the structure's list, and are given only where an element's atoms differ by 0.05 e or more.", "A Bader charge is not an oxidation state: in a salt it's usually smaller, and in an alloy it also counts how the atoms share the space.", "Our own script averages the atoms' charges, and gives any maximum of the density on a bond between two like atoms of a non-metal or metalloid to those atoms.", "Electrons between the atoms, as in an electride, count as an atom's unless the density has a maximum there.", "The values leave out spin–orbit coupling."], "values": {"mean_charges_e": {"La": 1.65, "Pd": -0.46, "Te": -0.65}, "charges_of_unlike_sites_e": {"Pd1": -0.41, "Pd2": -0.41, "Pd3": -0.56, "Te1": -0.57, "Te2": -0.58, "Te3": -0.82, "Te4": -0.64}, "mean_basin_volumes_Å3": {"La": 22.1, "Pd": 19.8, "Te": 32.3}}, "structure": {"cell": {"a": 4.565, "c": 19.488}, "sites": [["La", "2g", 0, 0.5, 0.1245], ["La", "2g", 0, 0.5, 0.6165], ["Pd", "1a", 0, 0, 0], ["Pd", "1b", 0.5, 0.5, 0], ["Pd", "1c", 0.5, 0.5, 0.5], ["Te", "2e", 0, 0, 0.2539], ["Te", "2f", 0.5, 0.5, 0.254], ["Te", "2g", 0, 0.5, 0.4259], ["Te", "2g", 0, 0.5, 0.9184]], "relaxed_in": "r²SCAN+rVV10", "starting_structure": "a calculated one from the Alexandria database"}, "ground_state": {"method": "r²SCAN+rVV10", "program": "our DFT code", "energy_above_hull_meV_per_atom": 63, "magnetic_order": "none"}, "run_times": {"this_property": ["Our DFT code, r²SCAN+rVV10 single point with Bader charges (15 atoms, 256 k-points): 52 s on 16 vCPUs (Intel Xeon)."]}}